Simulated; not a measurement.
{"formula": "CuZn(SeO3)2", "space_group": "P2_1/c", "property": "band gap and magnetic moments under pressure", "method": {"name": "r²SCAN, from cells of slightly less and more volume with the shape and atoms relaxed, at 0 K", "program": "dft", "known_error": "In our tests of r²SCAN on nine mostly stiff crystals without moments, the gap's dE/d ln V was on average 1.0 eV from the measured one and its dE/dP 7 meV per GPa, though a soft crystal's error per GPa can be many times that, and those tests say nothing of a magnet's slopes."}, "notes": ["The remaining notes are on the crystal's structure and ground state.", "r²SCAN binds monovalent Cu in oxides too weakly against divalent Cu and the metal, by about 0.1 eV for each Cu atom in our test against measurement. So it makes Cu₂O unstable against CuO and Cu, though the real one is stable.", "r²SCAN can choose the wrong magnetic order, or give one to a crystal that really has none."], "caution": "The crystal's structure or ground state is in some doubt; see the notes after the results.", "structure": {"cell": {"a": 5.241, "b": 5.951, "c": 8.993, "beta": 123.53}, "sites": [["Cu", "2a", 0, 0, 0], ["Zn", "2d", 0.5, 0, 0.5], ["Se", "4e", 0.2579, 0.039, 0.7549], ["O", "4e", 0.0652, 0.5732, 0.7394], ["O", "4e", 0.1827, 0.1982, 0.5752], ["O", "4e", 0.4683, 0.7031, 0.5742]], "relaxed_in": "r²SCAN", "starting_structure": "a calculated one from the Alexandria database"}, "values": {"gap_slope_with_pressure_meV_per_GPa": -64.5, "gap_slope_with_log_volume_eV": 4.1, "least_direct_gap_slope_with_log_volume_eV": 4.11, "log_moment_slope_with_log_volume": 0.09, "hydrostatic_bulk_modulus_GPa": 63.6}, "ground_state": {"method": "r²SCAN", "program": "dft", "energy_above_hull_meV_per_atom": 41, "band_gap_eV": 1.26, "magnetic_order": "ferromagnetic", "kind_of_order_is_decided_in_this_method": false}, "notes_on_the_results": {"notes": ["With 2% less and more volume (steps of 0.02 in ln V), and the shape and atoms relaxed, in the same magnetic order, the pressure changes by +1.39 and −1.15 GPa, which is a bulk modulus of 63.6 GPa. Each 1% of volume changes a by 0.44%, b by 0.31% and c by 0.24%, and the angles too.", "The r²SCAN gap changes by −82 meV when squeezed and by +82 meV when stretched, so dE/d ln V is 4.10 eV and dE/dP is −64.5 meV per GPa.", "The least direct gap changes by −82 meV when squeezed and by +82 meV when stretched, so its dE/d ln V is 4.11 eV and its dE/dP is −64.6 meV per GPa.", "The integral of the spin density's size, which is 0.11 μB per atom, changes by −0.18% when squeezed and by +0.18% when stretched, so d ln m/d ln V is 0.09. The net moment doesn't change.", "The remaining notes are on the crystal's structure and ground state.", "The magnetic order is undecided, since the lowest states are too close to rank with confidence.", "The gap depends on the order: in r²SCAN and on the same k-points, another state, with opposed spins and no net moment, has a gap that is 0.09 eV wider.", "Without a U, the gap in r²SCAN of a compound with moments on an open d shell can be several times too narrow."]}, "run_times": {"this_property": ["r²SCAN relaxation in a fixed cell, 7 runs (20 atoms, 168 k-points, spin-polarised): from 15 s (2 steps) to 97 s (6 steps) on 16 vCPUs, summing to 4.2 min.", "r²SCAN single point with band energies, 3 runs (20 atoms, 168 k-points, spin-polarised): from 12 s to 21 s (both of those: bands at 49 k-points) on 16 vCPUs, summing to 54 s.", "Together these used 82 vCPU-minutes."]}}